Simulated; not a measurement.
{"film": "amorphous InGaZnO₄ (cooled at 3 K/ps)", "defect": "one added H", "method": "Plane-wave PAW DFT in VASP 6.6.1, with the potentials In_d, Ga_d_GW, Zn, O and H, at 450 eV, in a periodic amorphous cell of about 72 metal atoms, made self-consistent at the one k-point (¼, ¼, ¼). Each run begins with a rough one in PBEsol, which in a charged cell gives a BRMIX warning, as it starts from neutral atoms. Every run is a single point at a structure that r²SCAN relaxed in our DFT code, in a cell that a learned potential had quenched. A defect's structure is a minimum from a search about one site. It needn't be the lowest there, nor its charge the stable one. The cell has one defect for about 100 O, and a uniform background cancels any charge. Its O are matched to the perfect film's by the least movement, which also names any vacant site, and a distance from the defect is from the nearest of that site and its H. r²SCAN and LAK are meta-GGAs, and HSE06 is a screened hybrid. A quadrupole coupling, as NMR sees it, is C_Q = eQV_zz/h, where V_zz is the largest principal value in size of the electric field gradient at the nucleus, with the atoms at rest and no spin. η is that tensor's asymmetry, from 0 to 1, and near 1 the sign of C_Q means little. Q is 2.85783 for ²H, −25.58 for ¹⁷O, 772 for ¹¹⁵In, 107 for ⁷¹Ga and 122 for ⁶⁷Zn, in mb (Pyykkö, Mol. Phys. 116, 1328, 2018), the last good to 8%. The cores are frozen, so their polarisation is left out. The atoms described are any H, any hydroxyl's O, the nearest metal to any H on metal and, where electrons are trapped, the nearby metal or pair of metals whose spheres gain most s electrons in r²SCAN. Beside an H, those must also match the metals that hold the electrons in our DFT code. If that leaves no O or no metal, the most changed one is added, which is that within 4 Å whose 1s level the defect moves most, up or down. In, Ga and Zn count as bonded to O within 2.65, 2.35 and 2.5 Å, and to H within 2.45, 2.2 and 2.25, and H to O within 1.3.", "film's_making": "The film is modelled by 8 cubic, periodic and stoichiometric cells of 168 atoms, with no surface and no hydrogen of their own. A learned potential cooled each from a melt, at 3 K/ps from 1,900 to 700 K, at no pressure. r²SCAN relaxed the cells to zero pressure, though a cube keeps a shear stress of about 1 GPa, and aged them: it put a vacancy (neutral, and +2) or a proton at each O, or a hydride beside each metal atom, relaxed, undid that and relaxed again, and kept any form that was over 0.04 eV lower with no O–O or metal–metal bond. A wider search can still find lower ones. A sputtered or ALD film isn't made so, and its structure may differ.", "known_errors": "Against PySCF's r²SCAN with all electrons in 11 small molecules, the gradients at In, Ga and Zn were on average 10 to 12% too small with the usual potentials, and 2 to 4% with semicore ones, which free the next s and p shells. With either they were about 4% too small at O, and 3% too large at H. In four cells of amorphous InGaZnO₄, semicore potentials raised In's by 10%, Ga's by 9% and Zn's by 4%. No value here is corrected for that. In five defects' cells with the usual potentials, a cutoff of 600 eV or four k-points moved an element's in r²SCAN by under 1% on average. No larger cell was tried, and no second code has repeated a film.", "lab_check": "Against seven measured couplings of Zn, Ga and O in crystalline oxides and hydroxides, r²SCAN's median miss was 20%, which misses our bar of 15%, LAK's 20% and HSE06's 18%. r²SCAN's were 20 to 26% too small at three Ga, 43% at the one Zn, and up to 17% too large at three O. With semicore potentials, which we tried afterwards, its median miss was 18%. We found none at In or H, or in a film.", "series": "Quadrupole couplings: added H atoms in amorphous InGaZnO₄ (cooled at 3 K/ps)", "cell": {"name": "cell 1, site 114", "atoms_with_no_defect": "In24 Ga24 Zn24 O96", "side_Å": 12.86, "film's_density_g/cm³": 5.88}, "charge": "+1", "hydrogen_is": "a hydroxyl", "atoms_within_4_Å_of_the_defect_or_described_below,_by_their_numbers_in_this_cell,_xyz_in_Å": "H 168: 0.00 0.00 0.00; O 109: 0.73 0.45 -0.48; O 110: -1.30 -1.32 0.11; Ga 33: 1.34 -0.99 -1.65; O 101: -1.08 0.73 2.20; Ga 44: -2.37 -0.13 1.19; O 158: -0.22 -0.71 -2.65; O 114: -2.50 1.11 -0.32; In 4: 1.97 1.89 0.51; Zn 63: 0.54 -0.27 2.79; O 164: 1.99 -2.06 -0.26; In 15: -1.94 0.64 -2.24; O 97: 1.69 1.16 2.45; Zn 65: -1.66 2.76 0.33; Zn 69: -1.85 -2.33 -1.49; O 87: 0.40 -2.20 2.51; O 128: 0.14 3.32 0.73; O 99: 2.49 0.25 -2.59; In 5: -1.41 -2.98 1.44; Ga 29: 1.68 -2.97 1.35; In 8: 1.16 1.80 -3.18; O 83: 1.96 2.99 -1.38; O 78: 3.80 0.51 0.11; O 154: -0.83 2.12 -3.26", "about_this_form": ["A wider search in r²SCAN has since found a lower form at this site and charge.", "The film doesn't go back once this defect is undone, so its changes include a lasting rearrangement."], "nuclei": [{"nucleus": "²H of atom 168", "is": "a hydroxyl's H", "neighbours_(and_how_many_O_each_metal_has)": "nearest O at 0.982 and 1.85 Å; its O has Ga at 1.95 Å (5 O), In at 2.14 Å (6 O)", "C_Q_MHz": {"r²SCAN": 0.244, "LAK": 0.243, "HSE06": 0.245}, "η": {"r²SCAN": 0.04, "LAK": 0.04, "HSE06": 0.04}}, {"nucleus": "¹⁷O of atom 109", "is": "a hydroxyl's O", "neighbours_(and_how_many_O_each_metal_has)": "Ga at 1.95 Å (5 O), In at 2.14 Å (6 O); H at 0.982 Å", "from_the_defect_Å": 0.98, "in_the_perfect_film": "Ga at 1.80 Å (4 O), In at 2.08 Å (6 O), In at 2.31 Å (5 O)", "moved_from_there_Å": 0.57, "in_the_perfect_film_in_r²SCAN": {"C_Q_MHz": 3.61, "η": 0.44}, "C_Q_MHz": {"r²SCAN": 5.63, "LAK": -5.77, "HSE06": 5.78}, "η": {"r²SCAN": 0.98, "LAK": 0.9, "HSE06": 0.94}}, {"nucleus": "¹¹⁵In of atom 8", "is": "the most changed metal within 4 Å", "neighbours": "O at 2.01, 2.02, 2.13, 2.30 and 2.46 Å; nearest metal Zn at 3.18 Å", "from_the_defect_Å": 3.83, "in_the_perfect_film": "O at 2.05, 2.07, 2.11, 2.29 and 2.31 Å; nearest metal In at 3.21 Å", "moved_from_there_Å": 0.33, "in_the_perfect_film_in_r²SCAN": {"C_Q_MHz": -275, "η": 0.97}, "C_Q_MHz": {"r²SCAN": -324, "LAK": -321, "HSE06": -342}, "η": {"r²SCAN": 0.87, "LAK": 0.87, "HSE06": 0.86}}], "other_atoms_within_4_Å": {"columns": "the atom (and its neighbours), its distance from the defect in Å, C_Q in MHz in the perfect film in r²SCAN, the same here in r²SCAN, LAK and HSE06, and η here in r²SCAN", "rows": ["O 110 (InGaZn, was InGa2Zn) 1.85 -2.49 -2.94 -2.82 -2.98 0.76", "Ga 33 (5 O, was 4 O) 2.34 19.6 -16.5 -16.8 -17.1 0.57", "O 101 (Ga2Zn) 2.56 4.76 4.60 4.30 4.77 0.60", "Ga 44 (5 O) 2.66 -13.1 7.2 7.2 7.5 0.80", "O 158 (InGa2, was InGa2Zn) 2.75 -5.10 4.38 4.20 4.51 0.97", "O 114 (InGaZn2) 2.75 3.67 3.62 3.47 3.74 0.56", "In 4 (6 O) 2.77 238 -192 -191 -204 0.83", "Zn 63 (4 O) 2.86 33.0 33.7 34.3 34.0 0.75", "O 164 (Ga2Zn) 2.88 5.43 6.02 5.70 6.19 0.91", "In 15 (5 O) 3.03 -145 130 129 138 0.75", "O 97 (In2Zn) 3.19 5.12 5.00 4.63 5.24 0.21", "Zn 65 (4 O) 3.24 36.7 37.1 37.8 37.8 0.34", "Zn 69 (4 O, was 5 O) 3.33 18.6 23.5 24.1 24.2 0.08", "O 87 (InGaZn2) 3.36 -2.29 -2.63 -2.51 -2.73 0.48", "O 128 (InZn3) 3.40 -2.36 -2.16 -2.07 -2.18 0.52", "O 99 (InGaZn2, was InZn2) 3.60 3.48 2.24 2.18 2.34 0.10", "In 5 (6 O) 3.60 191 202 201 213 0.43", "Ga 29 (5 O) 3.67 -16.5 14.1 14.4 14.7 0.58", "O 83 (In3Zn) 3.84 1.62 -1.45 -1.30 -1.63 0.98", "O 78 (In2Zn2) 3.84 2.21 2.30 2.13 2.46 0.78", "O 154 (In3) 3.98 4.78 4.70 4.37 4.92 0.53"]}, "run_times": ["r²SCAN ground state, with core levels and field gradients, in VASP, 2 runs (168 to 169 atoms): 471 to 739 s each on 16 vCPUs (AMD EPYC, Intel Xeon).", "LAK ground state, with core levels and field gradients, in VASP (169 atoms): 922 s on 16 vCPUs (AMD EPYC).", "HSE06 ground state, with core levels and field gradients, in VASP (169 atoms): 2,944 s on 16 vCPUs (Intel Xeon)."]}